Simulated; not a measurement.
{"formula": "Rb2NiF6", "space_group": "Fm-3m", "property": "lattice thermal conductivity", "of": {"temperature_K": 300}, "method": {"name": "the phonons' Boltzmann equation with three-phonon, four-phonon and isotope scattering, and wave-like tunnelling between branches, on forces from r²SCAN+U", "program": "Our DFT code, phono3py 4.13 and FourPhonon 1.3, with our own scripts for the force constants", "known_error": "In our test of r²SCAN near 300 K on 7 crystals with such strongly damped phonons, it was typically a factor of 1.4 from the measured value, and mostly too low."}, "notes": ["The conductivity is a mean over directions, for the perfect lattice as it is at 0 K, whether or not that survives to this temperature.", "The force constants were fitted to the forces in 56 randomly displaced supercells, with Born charges found by perturbation theory in our DFT code with r²SCAN+U.", "The strongest bonds set the cubic forces' share, which says little of a loosely held atom.", "The carriers' medians are weighted by the heat that each mode carries, and that of the free path needn't be the product of the other two. These medians follow whichever modes still carry the heat, so more scattering can raise them.", "Branches are counted from the lowest at each wavevector.", "The phonons' mesh has 1,331 wavevectors, and a listed mode's share of the heat is that of all its equivalent wavevectors together. The modes nearest Γ also stand for the longer waves that the mesh misses, so their shares, and those of the lowest frequencies, depend on the mesh. The four-phonon rates are sampled at random, so the lifetime and share of a mode that is scattered mostly that way can be far off.", "Tunnelling between branches is in the conductivity, and is left out of the shares of the heat and of the medians.", "Wavevectors q are in the reciprocal axes of the conventional cell.", "The remaining notes are on the crystal's structure and ground state.", "In a compound of low-spin Fe, Co or Ni without moments, the gap in r²SCAN+U can be too wide as well as too narrow."], "caution": "Some of these results are doubtful; see the notes after them.", "structure": {"cell": {"a": 8.408}, "sites": [["Rb", "8c", 0.25, 0.25, 0.25], ["Ni", "4a", 0, 0, 0], ["F", "24e", 0.2117, 0, 0]], "relaxed_in": "r²SCAN+U (U = 2.4 eV on Ni)", "starting_structure": "a measured one from the Crystallography Open Database"}, "values": {"conductivity_W_per_m_K": 1.4, "isotopically_pure_conductivity_W_per_m_K": 1.4, "conductivity_in_100_nm_grains_W_per_m_K": 1.3, "frequency_below_which_heat_is_carried_in_100_nm_grains_cm-1": {"50%": 47, "90%": 85}, "percent_of_heat_by_the_lowest_three_branches_in_100_nm_grains": 81, "lattice_thermal_diffusivity_mm2_per_s": 0.67, "isochoric_heat_capacity_MJ_per_m3_K": 2.1, "heat_carriers": {"median_free_path_nm": 8.2, "median_speed_km_per_s": 1.6, "median_lifetime_ps": 4.8, "percent_of_heat_capacity_that_carries_half_the_heat": 2.8}, "frequency_below_which_heat_is_carried_cm-1": {"50%": 46, "90%": 82}, "percent_of_heat_by_frequency_cm-1": {"0 to 20": 14, "20 to 30": 9, "30 to 40": 14, "40 to 50": 21, "50 to 60": 14, "60 to 70": 9, "70 to 80": 7, "80 to 90": 6, "90 to 100": 2, "over 100": 5}, "percent_of_heat_by_branch": {"1": 26, "2": 26, "3": 31, "4": 2, "5": 6, "6": 4, "7 to 27": 5}, "modes_that_carry_the_most_heat": [{"branch": 3, "at": "q = (1/11, 1/11, 1/11)", "equivalent_wavevectors": 8, "frequency_cm-1": 19, "speed_km_per_s": 3.0, "lifetime_ps": 15, "percent_of_heat": 3.4}, {"branch": 3, "at": "q = (3/11, 1/11, 1/11)", "equivalent_wavevectors": 24, "frequency_cm-1": 36, "speed_km_per_s": 2.9, "lifetime_ps": 7.4, "percent_of_heat": 3.1}, {"branch": 3, "at": "q = (2/11, 0, 0)", "equivalent_wavevectors": 6, "frequency_cm-1": 22, "speed_km_per_s": 3.0, "lifetime_ps": 20, "percent_of_heat": 3.0}, {"branch": 3, "at": "q = (4/11, 2/11, 0)", "equivalent_wavevectors": 24, "frequency_cm-1": 47, "speed_km_per_s": 2.7, "lifetime_ps": 6.3, "percent_of_heat": 2.1}, {"branch": 3, "at": "q = (5/11, 3/11, 1/11)", "equivalent_wavevectors": 48, "frequency_cm-1": 61, "speed_km_per_s": 2.4, "lifetime_ps": 4.0, "percent_of_heat": 2.0}, {"branch": 3, "at": "q = (3/11, 3/11, 1/11)", "equivalent_wavevectors": 24, "frequency_cm-1": 46, "speed_km_per_s": 2.8, "lifetime_ps": 5.7, "percent_of_heat": 2.0}, {"branch": 3, "at": "q = (2/11, 2/11, 0)", "equivalent_wavevectors": 12, "frequency_cm-1": 31, "speed_km_per_s": 2.9, "lifetime_ps": 8.1, "percent_of_heat": 1.9}, {"branch": 1, "at": "q = (2/11, 2/11, 0)", "equivalent_wavevectors": 12, "frequency_cm-1": 16, "speed_km_per_s": 1.6, "lifetime_ps": 27, "percent_of_heat": 1.9}], "heat_capacity_weighted_anharmonic_linewidth_percent_of_frequency": 5.7, "that_linewidth_without_four_phonon_scattering_percent": 1.0, "cubic_forces_at_classical_thermal_displacements_percent_of_harmonic": 19, "four_phonon_percent_of_heat_carrying_phonons_scattering": 29, "tunnelling_percent_of_conductivity": 11}, "ground_state": {"method": "r²SCAN+U", "program": "our DFT code", "energy_above_hull_meV_per_atom": 0, "magnetic_order": "none"}, "repeats": [{"of": "the phonons' Boltzmann equation", "report": ["Lattice thermal conductivity at 300 K: 1.51 W/(m K), as a mean over directions. phono3py solved the phonons' Boltzmann equation with three-phonon and isotope scattering, and FourPhonon's rates of four-phonon scattering. The force constants were fitted to the forces of VASP's r²SCAN+U in 56 randomly displaced supercells, with Born charges found by perturbation theory in our DFT code with r²SCAN+U. VASP repeated the displaced supercells, on our DFT code's structure, and its restoring forces differ by 1.3%. The whole fit was made again, to its forces alone.", "The heat capacity is 2.09 MJ/(m³ K). In displacements as large as classical thermal motion's, the cubic forces are 19% of the harmonic ones. The strongest bonds set that figure, which says little of a loosely held atom. Over all the modes, most of which carry little heat, the phonons' widths are on average 5.2% of their frequencies, and would be 0.8% without four-phonon scattering. Four-phonon collisions make 29% of the scattering of those that carry the heat.", "Half of the heat is carried by phonons below 48 cm⁻¹, and nine tenths below 82, in a spectrum that reaches 677 and whose widest gap runs from 354 to 521. Half is carried by free paths of over 9.0 nm, in modes that hold 2.6% of the heat capacity. Half is carried by phonons that are faster than 1.6 km/s, and half by those that live longer than 5.3 ps. These medians follow whichever modes still carry the heat, so more scattering can raise them.", "It would be 70% higher without four-phonon scattering, the same with one isotope of each element, and the same by relaxation times. The rise without four-phonon scattering is more than those collisions' share suggests, partly since it rests on modes with little other scattering, which are sampled coarsely. Tunnelling between modes gives 10% of it, or 0.14 W/(m K), which is left out of the shares of the heat above. Our own correction for the longest sound waves, which phono3py's mesh samples poorly, gives 6% of it. In grains of 100 nm, whose walls scatter every phonon, it is 1.34 W/(m K), or 89% as much. That includes 0.15 W/(m K) of tunnelling, which was calculated again with the walls' scattering added to the modes' widths. Tunnelling isn't calculated again for the mean values without four-phonon scattering and with one isotope of each element, but is held at 0.14 W/(m K).", "At 300 K its phonons are strongly damped. Heat then also shifts their frequencies, which is left out, and can change the value by a third or more.", "Any Born charges are our DFT code's, and the same programs solved the Boltzmann equation for both."], "run_times": {"this_calculation": ["phono3py and FourPhonon, phonon Boltzmann transport with three-phonon scattering and randomly sampled four-phonon processes, after a fit of force constants to given forces (9 atoms, 1,331 three-phonon q-points): 62 s on 16 vCPUs (Intel Xeon)."]}}], "notes_on_the_results": {"notes": ["The conductivity would be 70% higher without four-phonon scattering, and 1% lower in the relaxation-time approximation. The rise without four-phonon scattering is more than those collisions' share suggests, partly since it rests on modes with little other scattering, which are sampled coarsely.", "Our own correction for the longest sound waves, which phono3py's mesh samples poorly, gives 6% of the conductivity.", "The grains' walls are taken to scatter every phonon. The conductivity in grains includes 0.16 W/(m K) of tunnelling, which was calculated again with the walls' scattering added to the modes' widths.", "Tunnelling isn't calculated again for the mean values without four-phonon scattering and with one isotope of each element, but is held at 0.16 W/(m K).", "By the fitted force constants, the lowest optical mode at Γ is 86 cm⁻¹, with 100% of its kinetic energy on Rb; and the lowest mode of the waves that double the cell, at L, is 42 cm⁻¹, moving the atoms mostly across the wavevector, with 45% of its kinetic energy on Rb, 35% on F and 19% on Ni. A mode can be low because its atoms are heavy, so these shares needn't show which atom is held most loosely.", "At 300 K its phonons are strongly damped. Heat then also shifts their frequencies, which is left out, and can change the value by a third or more.", "A separate calculation of its harmonic spectrum, by frozen waves, found no imaginary mode at its own wavevectors."]}, "run_times": {"this_property": ["Our DFT code, r²SCAN+U single point, 58 runs: from 8 s (27 atoms, 4 k-points) to 45 s (45 atoms, 2×2×2 k-mesh) on 4 vCPUs (AMD EPYC), summing to 18 min.", "Our DFT code, r²SCAN+U single point, 2 runs (45 atoms, 12 k-points): 17 s each on 16 vCPUs (AMD EPYC).", "Our DFT code, r²SCAN+U DFPT permittivity and Born charges with their ground state (9 atoms, 4×4×4 k-mesh): 29 s on 4 vCPUs (AMD EPYC).", "phono3py and FourPhonon, phonon Boltzmann transport with three-phonon scattering and randomly sampled four-phonon processes, after a fit of force constants to given forces (9 atoms, 1,331 three-phonon q-points): 67 s on 16 vCPUs (AMD EPYC)."]}}